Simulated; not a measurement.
{"formula": "Cu2ScSe3", "space_group": "C2/m", "property": "Bader charges", "method": {"name": "r²SCAN, with Bader's analysis of the density", "program": "our DFT code", "known_error": "In our tests on over 100 crystals, our DFT code's and VASP's mean charges of an element differed by 0.01 e in the median, and by about 0.3 e at most, in perchlorates, where our DFT code's match a calculation with all the electrons."}, "notes": ["Sites are numbered by element in the order of the structure's list, and are given only where an element's atoms differ by 0.05 e or more.", "A Bader charge is not an oxidation state: in a salt it's usually smaller, and in an alloy it also counts how the atoms share the space.", "Our own script averages the atoms' charges, and gives any maximum of the density on a bond between two like atoms of a non-metal or metalloid to those atoms.", "Electrons between the atoms, as in an electride, count as an atom's unless the density has a maximum there."], "values": {"mean_charges_e": {"Cu": 0.4, "Sc": 1.74, "Se": -0.84}, "charges_of_unlike_sites_e": {"Se1": -0.9, "Se2": -0.98, "Se3": -0.65}, "mean_basin_volumes_Å3": {"Cu": 13.9, "Sc": 10.7, "Se": 29.1}}, "structure": {"cell": {"a": 19.442, "b": 3.809, "c": 6.838, "beta": 96.58}, "sites": [["Cu", "4i", 0.0437, 0, 0.1684], ["Cu", "4i", 0.2918, 0, 0.5698], ["Sc", "4i", 0.3468, 0, 0.9661], ["Se", "4i", 0.0818, 0, 0.8412], ["Se", "4i", 0.2464, 0, 0.2267], ["Se", "4i", 0.4141, 0, 0.6439]], "relaxed_in": "r²SCAN", "starting_structure": "a calculated one from the Alexandria database"}, "ground_state": {"method": "r²SCAN", "program": "our DFT code", "energy_above_hull_meV_per_atom": 48, "magnetic_order": "none"}, "run_times": {"this_property": ["Our DFT code, r²SCAN single point with Bader charges (12 atoms, 400 k-points): 27 s on 16 vCPUs (AMD EPYC)."]}}